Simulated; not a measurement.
{"film": "Mo", "face": "Mo(110)", "precursor": "MoBr4", "co_reactants": ["SiH4"], "about": "A calculated cycle of thermal atomic layer deposition (ALD), in growth on one face of the film itself, so it says nothing of nucleation on another material. Its values are calculated, and use a measurement only where they say so. The precursor and the process may never have been tried, and volatility wasn't calculated. * marks an adsorbed species, (g) a gas and (s) a solid. Formulas show which atoms are joined, and no multiple bonds.", "caveat": "In rev-vdW-DF2's tests of this slab with Cl, CO and an adatom, a finer k-mesh than the energies' moved an energy of adsorption by up to 0.03 eV (1.5%), a wider cell (where the site was the same) by 0.02 eV (0.8%), and more held layers by 0.02 eV (0.9%), where the percentages are of those energies' mean size.", "series": ["Thermal ALD on Mo(110) with SiH4, in which the metal's precursor changes", "Thermal ALD on Mo(110) from MoBr4, in which the co-reactant changes", "Thermal ALD from MoBr4 and SiH4, in which the film or its face changes"], "conditions": "MoBr4 at 10 Pa for 2 s, then SiH4 at 100 Pa for 10 s, each followed by 5 s in vacuum.", "method": {"slab": "The slab was cut from the crystal at rev-vdW-DF2's lattice (a = 3.149 Å), and is 6.7 Å thick, with its lowest 50% of atoms held.", "dft": "Plane-wave PAW DFT in our DFT code. Each adsorbed fragment and each step was calculated alone on a slab about 11 to 14 Å wide. Learned potentials proposed poses and paths, and rev-vdW-DF2 gave the structures and the adsorbates' harmonic vibrations. r²SCAN+rVV10, optB88-vdW and RPBE are single points on those. optB88-vdW is close kin to rev-vdW-DF2, so their agreement shows little. RPBE has no dispersion, and can leave a molecule unbound on those structures, which acts as a false barrier to its landing, so its kinetics means little for bulky precursors.", "network": "The steps were listed by rule: the loss of each ligand, the scissions of small fragments, chosen transfers of H and of ligands, and the ways to volatile products. A step outside that list may be faster. A metal complex or silane that any of our cycles doses is taken only in the pose in which it lands, even where a step makes it on the face. Some have a form that is lower by 0.2 to about 2 eV, so such a step can be far too slow.", "rates": "Harmonic transition-state theory, on the adsorbates' own modes less a saddle's lowest, with those under 50 cm⁻¹ raised to that, and ideal gases with their full entropy. There's no tunnelling, and equivalent paths count once. Diffusion and a molecule's landing in its adsorbed state are assumed to have no barrier. An atom joins or leaves a solid, with no barrier, as a bare adatom. On a flat face a lone one usually lies well above the solid, so the last ligand may leave more easily at a real step or island. A metal atom can also do so with one of the face's O, as at a kink, and in a further run with one halogen. Either can give etching, which may or may not be real. Where DFT's layers of a compound film's own elements, or of Al or Zn, gather into islands, atoms also pass straight between those and the solids, which can speed etching as well as growth, though a step's values are a lone adatom's. Other atoms first have to leave theirs.", "simulation": "Our own mean-field rate equations, with 15 sites a nm² and nothing fitted to measurements, ran from the clean face for up to 100 cycles. Residues can go on building up for thousands, so even a growth that isn't marked as still changing may later fall, or stop. By-products never return, one with a metal, Si or B but no C or H leaves no faster than its vapour pressure in that functional allows (where it isn't also a reactant, and the calculated solids and 100 Pa of O2 can make it up; RPBE's is often many powers of ten above the others', and can give false etching), and the face keeps its structure. In a cycle, residues stay on top and block the face, and a solid that their chemical potentials favour is only noted. The precursor was also run by itself, on the steps that all its cycles on this face share, and once more with its metal's carbides, nitrides, oxides and phosphides free to grow and one atomic layer of the film within reach. Any carbon of its own can also become graphite, with no barrier, in a third such run, and in no other. In those three its own O, and its N except on a nitride, are crowded as its other fragments are. No other solid has a surface of its own, so the model can miss the growth of an oxide that ends a real window. The cycles ended sooner only where they repeated exactly, or were very slow to integrate. Any others are marked as still changing if their deposit varied by over 5% plus 0.005 atoms a nm² in the last 30, unless they swing. A swing's mean can depend on the time steps. Si or B that nothing takes up stays adsorbed, so its dose limits itself by assumption. Bare foreign adatoms that are under 1e-20 a site name no solid, unless the face also holds islands of them, or bare carbon chains.", "crowding": "A fragment's binding weakens as in DFT's layers of it, or of one with the same two or more atoms other than H, and steeply beyond the densest, which a small cell can make too sharp for a large ligand. Any other, and NH3, is raised by the layer's spreading pressure times its van der Waals footprint, and if it's volatile by at most its binding. Any attraction in DFT's layers is left out, unless single atoms gather into islands. A gas with a calculated vapour pressure counts as volatile above 1e-4 Pa, a sharp switch that can itself start or stop the growth. Only this cycle's own layers lend their curves, so another cycle on this face may crowd the same fragment differently. A molecule that may lie on top of the layer takes almost no room, so one that evaporates slowly can pile up past a layer. A metal complex's saddle is raised as its reactants are, and any other by the mean of its two sides. There are no hydrogen bonds between unlike species, so NH3 and H2O are hindered too much. In 5678 of our rev-vdW-DF2 calculations of a fragment or a saddle in a layer of another, made after this rule was chosen, the mean rise was 0.52 eV, and 0.80 eV by this rule, whose mean error was 0.50 eV (77% of the rises' mean size). 40% of those layers were of O, CO, Cl or F, and 75% on pure metals. A full layer can jam, since a step's products need their whole size in it, which can give a false lack of growth. Growth can be very sensitive to those sizes: making one residue 7% smaller cut one cycle's a hundredfold, and giving fragments that differ only in H their own sizes, in place of one, moved some onsets by over 200 K, in several functionals alike. The model also assumes that H crowds only H, that bare metal atoms crowd only each other, that a co-reactant's own O, N, halogen, Si, B, Al or Zn species crowd only each other (but for O beside a halide or oxide precursor), and that all the rest crowd each other. In DFT's layers those groups do crowd each other. The assumption stands in for a real layer's defects and for reactions on top of it, so the groups' amounts can add up to more than a real face holds. One further run has a single group."}, "checks_against_measurements": ["This model missed our pass mark against published processes (70% of each outcome right, and temperatures within 50 K, better than guessing their median and 75% in order). So did an earlier version, whose cases guided its changes. It ran at its own doses, on flat faces, and is fitted to no case, but wasn't built blind to any. Growth counted, self-limited or not, at any temperature that the paper tried, unless one foreign solid stayed favoured. The figures are rev-vdW-DF2's. Its new cases are too few for a pass. Of 6 processes that grew the metal, it grew it in 3, but all of those are just old cases with one more dose. In 6 that grew an oxide or a nitride, it grew no metal, but nothing else either. For 7 precursors, its temperatures of decomposition were a mean 219 K from the published ones (42% of the absolute temperature; +162 K with its sign), or 120 K (23%; +40 K) if their carbon can become graphite, against 85 K for guessing their median. Many of the published ones are only upper bounds, and one is disputed. On the old cases, which are no test of the changes, it grew the metal in 19 of the 24 that did (RPBE in 4, and rev-vdW-DF2 in 2 if every adsorbate crowds every other), and wrongly in 3 of the 11 that didn't. It was off by 78 K (16%; +58 K) in 18 lowest reported temperatures of growth, against 47 K for guessing, and by 267 K (50%; +255 K) in 8 of decomposition, or 126 K (24%; +37 K) with graphite, against 86 K. Temperatures outside 50 to 650 °C count as those ends, and without graphite 9 of the 15 precursors didn't decompose below 650 °C. Most of the processes that grew the metal burn the ligands of Ru, Rh or Ir, and none confirms the model's growth from a chloride, or of a silicide or an aluminide.", "Against the tabulated enthalpies of 26 whole reactions of 12 precursors (halides, carbonyls and RuO₄), for each molecule of precursor, the mean absolute error was 1.57 eV (47% of the mean size) in rev-vdW-DF2, 1.59 (47%) in r²SCAN+rVV10, 1.94 (57%) in optB88-vdW and 1.76 (52%) in RPBE. Every one was too far uphill in every method, so the methods' spread doesn't show this error. VASP repeated three of them in all but RPBE, and was a further 0.05 to 0.36 eV uphill (2% to 13% of the error). In rev-vdW-DF2, 93 differences between them of over 0.3 eV (5.1 on average) were 15% off, and 95% had the right sign. So rev-vdW-DF2 missed our pass mark (0.5 eV and 15%). For 3 that burn two precursors' ligands, the mean absolute error was 5.53 eV (8.9% of the mean size) in rev-vdW-DF2, 4.46 (7.1%) in r²SCAN+rVV10, 5.67 (9.1%) in optB88-vdW and 4.88 (7.8%) in RPBE. So rev-vdW-DF2 missed our pass mark (the same).", "Against 15 barriers of small molecules on Ru, Rh, Ir and NiAl, derived from measurements (three are those of functionals that match molecular beams, one of them RPBE), the mean absolute error was 0.41 eV (46% of the mean size) in rev-vdW-DF2, 0.50 (55%) in r²SCAN+rVV10, 0.35 (39%) in optB88-vdW and 0.16 (18%) in RPBE. On average rev-vdW-DF2 put the 7 from the gas 0.56 eV (77%) too low, the 5 splittings on the surface 0.29 eV (31%) too low and the 3 recombinations 0.28 eV (22%) too high. In rev-vdW-DF2, 29 differences between them of over 0.2 eV (0.87 on average) were 58% off, and 86% had the right sign. So rev-vdW-DF2 missed our pass mark (0.2 eV and 25%, with differences under 50% off and 85% right in sign). RPBE met it. Trends between faces are barely tested. No measured case had a halogen, a precursor or a large ligand, or was on Mo or a silicide.", "Against 9 binding energies of H, O and small molecules on Ru, Rh and Ir, derived from measurements, the mean absolute error was 0.33 eV (29% of the mean size) in rev-vdW-DF2, 0.49 (43%) in r²SCAN+rVV10, 0.33 (29%) in optB88-vdW and 0.29 (25%) in RPBE. In rev-vdW-DF2, all of them were too strong. RPBE's error is mostly that of NH₃ and two alkanes, which it binds too weakly or not at all. In rev-vdW-DF2, 7 differences between them of over 0.2 eV (0.61 on average) were 25% off, and 100% had the right sign. So rev-vdW-DF2 missed our pass mark (0.2 eV and 25%, with differences under 50% off and 85% right in sign). Trends between faces are barely tested. No measured case had a halogen, a precursor or a large ligand, or was on Mo or a compound."], "this_network": {"fragments": 25, "steps": {"with a saddle": 13, "with no saddle on their lowest proposed path": 5, "with an estimated top": 5, "dropped, since a fragment of theirs falls apart by itself": 9, "left out for want of a value": 2}, "layers": 5, "left_out": ["SiBr* + H* → HBr* + Si*", "SiH2Br* → SiH2* + Br*"]}, "how_steps_are_given": "Each functional's list is the reaction energy and the barrier (electronic, in eV), and log10 of the rate constant per second at 200, 300 and 400 °C. All are for the bare face, and count from reactants that lie apart, so crowding changes them. A rate is the constant times each reactant's coverage, and a landing's is for one site at its dose's pressure. The bonds and the prefactor are rev-vdW-DF2's, and the prefactor goes with the electronic barrier at 300 °C. The lists of fastest steps rank only scissions, chosen transfers and desorption, and not additions or most other reverse steps, which may be faster.", "cycle": {"simulation": "rev-vdW-DF2's at 350 °C", "outcome": "self-limited growth", "its last cycle's balance for each Mo atom, to two figures, without traces but with side reactions, which an endless supply of gas can make huge": "MoBr4(g) + 1.1 SiH4(g) → Mo(s) + 0.92 SiBr4(g) + 0.16 SiBr2(g) + 2.2 H2(g)", "doubt": "For its gases to leave at 350 °C, the model's crowding has to weaken their binding: SiBr4's by at least 4.4 eV. On a real face they may stay, or react in another way.", "route": "One closed route along that cycle's net flows, for one unit of Mo. Others run beside it, so its net reaction needn't be the balance.", "net": {"reaction": "MoBr4(g) + SiH4(g) → Mo(s) + SiBr4(g) + 2 H2(g)", "electronic energy, and free energy at 200, 300 and 400 °C with each gas at 1 bar, in eV": {"rev-vdW-DF2": [-2.17, -2.5, -2.56, -2.62], "r²SCAN+rVV10": [-1.91, -2.24, -2.29, -2.36], "optB88-vdW": [-1.92, -2.25, -2.31, -2.37], "RPBE": [-1.59, -1.92, -1.98, -2.04]}, "agreement": "The functionals agree on the sign at 300 °C, where they differ by up to 0.58 eV, or 25% of its mean size.", "by_other_methods": {"about": "Enthalpy at 298 K, partly from measurement. The gases and the solid's free atoms are in each method, in Gaussians, with rev-vdW-DF2's vibrations. The atoms condense by their elements' measured enthalpies of sublimation (CRC Handbook, 2000), and a compound forms from its elements in rev-vdW-DF2. It has no spin–orbit coupling, whose lowering of a heavy atom would put deposition further downhill. No rate or simulation uses it. Against the tabulated enthalpies of 12 reductions of gaseous halides and oxides by H₂, the mean absolute error was 0.46 eV (20% of the mean size) in ωB97M-V, 0.55 (23%) in ωB97M(2) and 0.35 (15%) in CCSD(T). So ωB97M-V missed our pass mark (0.5 eV and 15%). On the 26 reactions by which the slabs' methods were checked, the mean absolute error was 0.72 eV (21% of the mean size) in ωB97M-V, 0.85 (25%) in ωB97M(2) and 0.32 (9.4%) in CCSD(T). On the 3 that burn ligands, the mean absolute error was 1.68 eV (2.7% of the mean size) in ωB97M-V, 1.68 (2.7%) in ωB97M(2) and 0.32 (2.1%) in CCSD(T) (on the 1 that gave a value). No scored case had Rh or Ir.", "enthalpy_at_25_°C_eV": {"CCSD(T)": -3.12, "ωB97M-V": -3.28, "ωB97M(2)": -2.85}}}, "doses": [{"dose": "MoBr4", "sum": "MoBr4(g) + Si* → Mo(s) + SiBr4(g)", "steps": [{"step": "MoBr4(g) → MoBr4*", "rev-vdW-DF2": [-6.38, 0.0, 3.6, 3.6, 3.5], "r²SCAN+rVV10": [-6.63, 0.0, 3.6, 3.6, 3.5], "optB88-vdW": [-6.23, 0.0, 3.6, 3.6, 3.5], "RPBE": [-4.08, 0.0, 3.6, 3.6, 3.5]}, {"step": "MoBr4* → MoBr2* + 2 Br*, with no saddle by assumption", "note": "Many starts of MoBr4* fell apart as they relaxed on the learned potential PET-MAD, so the simulation lets it split and rejoin with no saddle, beside any path that has one. DFT didn't test that.", "reaction_energy_eV": {"rev-vdW-DF2": -0.76, "r²SCAN+rVV10": -0.69, "optB88-vdW": -0.8, "RPBE": -1.07}}, {"step": "MoBr2* → MoBr* + Br*", "rev-vdW-DF2": [-0.09, 0.23, 10.0, 10.5, 10.8], "r²SCAN+rVV10": [-0.15, 0.16, 10.8, 11.1, 11.3], "optB88-vdW": [-0.06, 0.29, 9.4, 9.9, 10.3], "RPBE": [-0.02, 0.43, 7.9, 8.7, 9.3], "bonds_at_the_saddle": "Mo–Br 3.33 Å", "log10_prefactor": 12.5}, {"step": "MoBr* → Mo* + Br*", "note": "Its lowest proposed path had no saddle. Any further barrier is the height of a pose on that path over the lowest one.", "rev-vdW-DF2": [-0.31, 0.0, 13.0, 13.1, 13.1], "r²SCAN+rVV10": [-0.32, 0.0, 13.0, 13.1, 13.1], "optB88-vdW": [-0.29, 0.0, 13.0, 13.1, 13.1], "RPBE": [-0.22, 0.0, 12.9, 12.8, 12.7], "log10_prefactor": 13.1}, {"step": "Br* + Si* → SiBr*", "rev-vdW-DF2": [1.03, 1.28, -1.0, 1.4, 3.0], "r²SCAN+rVV10": [1.09, 1.37, -2.0, 0.6, 2.4], "optB88-vdW": [1.01, 1.26, -0.8, 1.5, 3.2], "RPBE": [0.66, 1.04, 1.5, 3.5, 4.8], "bonds_at_the_saddle": "Si–Br 2.32 Å", "log10_prefactor": 12.6}, {"step": "SiBr* + 3 Br* → SiBr4(g)", "note": "No minimum was found for SiBr4*, whose pieces stand for it.", "rev-vdW-DF2": [6.62, 6.62, -52.9, -40.8, -32.3], "r²SCAN+rVV10": [7.16, 7.16, -58.7, -45.6, -36.4], "optB88-vdW": [6.52, 6.52, -51.9, -40.0, -31.6], "RPBE": [5.02, 5.02, -35.9, -26.7, -20.4], "log10_prefactor": 17.4}, {"step": "Mo* → Mo(s)", "reaction_energy_eV": {"rev-vdW-DF2": -1.12, "r²SCAN+rVV10": -1.18, "optB88-vdW": -1.03, "RPBE": -0.99}}]}, {"dose": "SiH4", "sum": "SiH4(g) → 2 H2(g) + Si*", "steps": [{"step": "SiH4(g) → SiH4*", "rev-vdW-DF2": [-2.45, 0.0, 5.2, 5.1, 5.1], "r²SCAN+rVV10": [-2.78, 0.0, 5.2, 5.1, 5.1], "optB88-vdW": [-2.26, 0.0, 5.2, 5.1, 5.1], "RPBE": [-1.83, 0.0, 5.2, 5.1, 5.1]}, {"step": "SiH4* → SiH* + 3 H*, with no saddle by assumption", "note": "Many starts of SiH4* fell apart as they relaxed on the learned potential PET-MAD, so the simulation lets it split and rejoin with no saddle, beside any path that has one. DFT didn't test that.", "reaction_energy_eV": {"rev-vdW-DF2": -1.16, "r²SCAN+rVV10": -1.28, "optB88-vdW": -1.14, "RPBE": -1.11}}, {"step": "SiH* → Si* + H*", "rev-vdW-DF2": [-0.37, 0.33, 10.1, 10.6, 11.0], "r²SCAN+rVV10": [-0.38, 0.41, 9.3, 9.9, 10.4], "optB88-vdW": [-0.34, 0.35, 9.8, 10.4, 10.8], "RPBE": [-0.27, 0.41, 9.2, 9.9, 10.4], "bonds_at_the_saddle": "Si–H 2.07 Å", "log10_prefactor": 13.5}, {"step": "2 H* → H2*, with no saddle by assumption", "times": "2", "note": "Many starts of H2* fell apart as they relaxed on the learned potential PET-MAD, so the simulation lets it split and rejoin with no saddle, beside any path that has one. DFT didn't test that.", "reaction_energy_eV": {"rev-vdW-DF2": 1.01, "r²SCAN+rVV10": 1.13, "optB88-vdW": 0.99, "RPBE": 0.95}}, {"step": "H2* → H2(g)", "times": "2", "rev-vdW-DF2": [0.4, 0.4, 10.5, 11.1, 11.6], "r²SCAN+rVV10": [0.49, 0.49, 9.5, 10.3, 10.9], "optB88-vdW": [0.35, 0.35, 11.0, 11.6, 11.9], "RPBE": [0.21, 0.21, 12.6, 12.8, 13.0], "log10_prefactor": 14.7}]}]}, "competing_reactions": {"fastest_steps_of_each_reactant_and_ligand": {"MoBr4*": [{"step": "MoBr4* → MoBr2* + 2 Br*, with no saddle by assumption", "values": "as above"}, {"step": "MoBr4* → MoBr* + 3 Br*", "note": "Its top isn't a converged saddle, but is held where a learned potential's was. In DFT further bonds parted beyond its top. No minimum was found for MoBr3*, whose pieces stand for it.", "rev-vdW-DF2": [-0.85, 0.0, 12.1, 12.1, 12.1], "r²SCAN+rVV10": [-0.84, 0.0, 12.2, 12.1, 12.1], "optB88-vdW": [-0.86, 0.0, 12.1, 12.1, 12.1], "RPBE": [-1.09, 0.0, 12.1, 12.1, 12.1], "log10_prefactor": 12.1}, {"step": "MoBr4* + Si* → MoBr* + SiBr* + 2 Br*", "note": "Its top isn't a converged saddle, but is held where a learned potential's was. No minimum was found for MoBr3*, whose pieces stand for it.", "rev-vdW-DF2": [0.18, 1.58, -4.0, -1.1, 1.0], "r²SCAN+rVV10": [0.25, 1.76, -5.9, -2.6, -0.3], "optB88-vdW": [0.15, 1.57, -3.9, -1.0, 1.1], "RPBE": [-0.42, 1.52, -3.4, -0.5, 1.4], "log10_prefactor": 12.8}, {"step": "MoBr4* → MoBr4(g)", "rev-vdW-DF2": [6.38, 6.38, -49.0, -37.4, -29.2], "r²SCAN+rVV10": [6.63, 6.63, -51.6, -39.5, -31.0], "optB88-vdW": [6.23, 6.23, -47.4, -36.1, -28.1], "RPBE": [4.08, 4.08, -24.5, -17.1, -12.0], "log10_prefactor": 18.7}], "SiH4*": [{"step": "SiH4* → SiH3* + H*", "note": "Its lowest proposed path had no saddle. Any further barrier is the height of a pose on that path over the lowest one.", "rev-vdW-DF2": [-0.37, 0.0, 13.0, 13.1, 13.1], "r²SCAN+rVV10": [-0.39, 0.0, 13.0, 13.1, 13.1], "optB88-vdW": [-0.36, 0.0, 13.0, 13.1, 13.1], "RPBE": [-0.36, 0.0, 13.0, 13.1, 13.1], "log10_prefactor": 13.1}, {"step": "SiH4* → SiH* + 3 H*, with no saddle by assumption", "values": "as above"}, {"step": "SiH4* → SiH4(g)", "rev-vdW-DF2": [2.45, 2.45, -10.3, -5.7, -2.6], "r²SCAN+rVV10": [2.78, 2.78, -13.8, -8.7, -5.1], "optB88-vdW": [2.26, 2.26, -8.3, -4.1, -1.2], "RPBE": [1.83, 1.83, -3.6, -0.2, 2.1], "log10_prefactor": 15.8}]}, "the_precursor_alone": {"about": "One dose and purge of the precursor on the clean face at 400 °C, in rev-vdW-DF2's simulation.", "gases_given_off_less_taken_up_per_nm2": {"MoBr4(g)": -1.8, "Br2(g)": 0.088}, "left_on_each_nm2": {"Br*": 7.2}, "one_of_its_routes": "MoBr4(g) → Mo(s) + 4 Br*", "steps": [{"step": "MoBr4(g) → MoBr4*", "values": "as above"}, {"step": "MoBr4* → MoBr2* + 2 Br*, with no saddle by assumption", "values": "as above"}, {"step": "MoBr2* → MoBr* + Br*", "values": "as above"}, {"step": "MoBr* → Mo* + Br*", "values": "as above"}, {"step": "Mo* → Mo(s)", "values": "as above"}]}, "by_thermodynamics": {"about": "Each reactant's most favourable overall reaction by itself or with the film, whatever its rate, among the calculated solids and this network's gases, by rev-vdW-DF2's free energy at 300 °C.", "MoBr4": {"reaction": "Mo(s) + MoBr4(g) → 2 MoBr2(s)", "electronic energy, and free energy at 200, 300 and 400 °C with each gas at 1 bar, in eV": {"rev-vdW-DF2": [-2.62, -1.41, -1.17, -0.94], "r²SCAN+rVV10": [-2.61, -1.39, -1.16, -0.92], "optB88-vdW": [-2.76, -1.55, -1.31, -1.08], "RPBE": [-1.09, 0.12, 0.36, 0.59]}, "agreement": "The functionals disagree on the sign at 300 °C, where they differ by up to 1.67 eV, or 167% of its mean size."}, "SiH4": {"reaction": "3 Mo(s) + SiH4(g) → Mo3Si(s) + 2 H2(g)", "electronic energy, and free energy at 200, 300 and 400 °C with each gas at 1 bar, in eV": {"rev-vdW-DF2": [-1.44, -1.94, -2.03, -2.13], "r²SCAN+rVV10": [-1.55, -2.05, -2.14, -2.23], "optB88-vdW": [-1.19, -1.69, -1.78, -1.88], "RPBE": [-1.24, -1.74, -1.83, -1.93]}, "agreement": "The functionals agree on the sign at 300 °C, where they differ by up to 0.36 eV, or 19% of its mean size."}}, "decomposition_in_the_gas": {"method": "Single points in Gaussian bases in our DFT code, on PBE0-D3(BJ) structures, for the single steps that a search with the learned potential OrbMol-v2 found likeliest. Saddles have transition-state theory's rates, and bonds that break without one a ceiling, from rejoining at every collision. The rates are for 10 Pa of the vapour in 100 Pa of N2, and are forward ones alone, so less is lost where the products rejoin. Surfaces, chains and routes of several steps aren't counted, and can be far faster. Against 5 measured rates of silanes' and aluminium alkyls' eliminations at high pressure, the rates were off by a mean factor of 18.1 in ωB97M-V, 19.8 in PBE0-D3(BJ) and 86.0 in r²SCAN-D4. As free-energy barriers, in ωB97M-V, 8 differences between them of over 0.2 eV (0.68 on average) were 29% off, and 100% had the right sign. So ωB97M-V missed our pass mark (tenfold, with differences under 50% off and 85% right in sign). No transition metal's rate was checked, nor the slowing at low pressure. These rates aren't in the simulation.", "MoBr4": {"fastest_at_400_°C": "MoBr4 → MoBr3 + Br", "log10 of a ceiling on the calculated channels' forward rate per second at 200, 300 and 400 °C": {"ωB97M-V": [-12.1, -7.7, -4.7], "PBE0-D3(BJ)": [-14.4, -9.6, -6.3], "r²SCAN-D4": [-16.7, -11.4, -7.8], "ωB97M(2)": [-14.8, -9.8, -6.5], "CCSD(T)": [-13.7, -9.0, -5.8]}}, "SiH4": {"fastest_at_400_°C": "SiH4 → SiH2 + H2", "doubts": ["This molecule is one of the check's. At 837 °C and high pressure, ωB97M-V's rate for single molecules is 7.4 times too slow."], "log10 of the calculated channels' forward rate per second at 200, 300 and 400 °C": {"ωB97M-V": [-13.9, -9.4, -6.3], "PBE0-D3(BJ)": [-14.8, -10.2, -6.9], "r²SCAN-D4": [-15.2, -10.5, -7.2], "ωB97M(2)": [-14.9, -10.2, -7.0], "CCSD(T)": [-14.4, -9.8, -6.7]}}}}, "simulated_growth": {"about": "Simulated every 25 °C. Growth is the metal's atoms a nm² in the last cycle, and counts from 0.15. It's unlimited, as in chemical vapour deposition, if it's over 30 or if a dose of the precursor by itself still deposits over a quarter as much after 200 to 1,900 s of it, on the shared steps, which lack any traps or routes that this cycle's add. That deposit may then still be changing, by tenfold or more. What one reactant deposits otherwise is named at about that share, and etching is a net loss of the metal. Such rates assume an endless supply of gas. Self-limited growth needn't be saturated, since the cycle may clear the residues that stop a reactant by itself. A window is where growth is self-limited, the metal's share of the deposit is within 9 at.% of the film's, the precursor doesn't go on depositing with its residues, and no foreign solid is named. One is named only if it's favoured at the end of every dose (in unlimited growth, of the precursor's), among the elements and the incomplete set of compounds, nearly all binary, that were calculated. The face also has to hold over one atom a nm² of each of its foreign elements, even if only in whole ligands, so a solid may be favoured within a window too. Of several, the one that gains most for each of its atoms is named, though another may be more stable. All four functionals put every checked deposition from a halide, a carbonyl or RuO4 too far uphill, by about half of its enthalpy's mean size, so a lack of growth, or etching, may be false even where they agree.", "doubt": "MoBr3 leaves as fast as its vapour pressure in the model allows at 400 °C in r²SCAN+rVV10. That rate is an upper bound, and the pressure can be several powers of ten off, so any etching, onset or end of growth there is unsure. Whether rev-vdW-DF2 has a window rests on which adsorbates are assumed to crowd each other.", "rev-vdW-DF2": {"outcomes": {"50 to 75 °C": "no growth of Mo, with solid Si favoured", "100 °C": "self-limited growth, with solid MoSi2 favoured", "125 to 150 °C": "self-limited growth, with solid Mo5Si3 favoured", "175 to 225 °C": "self-limited growth, with solid MoSi2 favoured", "250 °C": "self-limited growth, with solid Mo5Si3 favoured", "275 °C": "self-limited growth, with solid Mo3Si favoured", "300 to 550 °C": "self-limited growth", "575 to 650 °C": "unlimited growth"}, "°C": [100, 150, 200, 250, 300, 350, 400], "Mo in a cycle": [0.17, 3.2, 3.6, 7.7, 13, 16, 18], "Mo from the precursor alone": [0, 0, 0, 0, 0, 0.02, 0.054], "at_75_°C_where_the_cycles_give_no_growth": {"left_on_each_nm2": {"Si*": 17, "H*": 11, "MoBr4*": 3.5}, "most_limiting_step": "MoBr4* → MoBr4(g), in the dose and purge of SiH4. Its barrier on the bare face is 6.38 eV. Made ten times faster both ways, it raises the growth a few cycles later from 0.00019 to 0.0019, the most of 9 tried that pile up no residue. Over the last 20 of 200 more cycles the mean growth is 0.0019 with that haste, and 0.00019 without."}}, "r²SCAN+rVV10": {"outcomes": {"50 to 125 °C": "no growth of Mo, with solid Si favoured", "150 to 275 °C": "self-limited growth, with solid MoSi2 favoured", "300 °C": "self-limited growth, with solid Mo5Si3 favoured", "325 °C": "self-limited growth, with solid Mo3Si favoured", "350 to 650 °C": "self-limited growth"}, "°C": [100, 150, 200, 250, 300, 350, 400], "Mo in a cycle": [0, 3.2, 3.1, 3.4, 7.9, 13, 14], "Mo from the precursor alone": [0, 0, 0, 0, 0, 0, 0], "at_125_°C_where_the_cycles_give_no_growth": {"left_on_each_nm2": {"Si*": 17, "H*": 14, "MoBr4*": 3.2}, "most_limiting_step": "MoBr4* → MoBr2* + 2 Br*, in the dose and purge of SiH4. Its barrier on the bare face is 0.00 eV. Made ten times faster both ways, it raises the growth a few cycles later from 0.038 to 3.3, the most of 7 tried that pile up no residue. Over the last 20 of 200 more cycles the mean growth is 3.3 with that haste, and 0.038 without."}}, "optB88-vdW": {"outcomes": {"50 to 75 °C": "no growth of Mo, with solid Si favoured", "100 to 150 °C": "self-limited growth, with solid Mo5Si3 favoured", "175 to 200 °C": "self-limited growth, with solid MoSi2 favoured", "225 °C": "self-limited growth, with solid Mo5Si3 favoured", "250 to 550 °C": "self-limited growth", "575 to 650 °C": "unlimited growth"}, "°C": [100, 150, 200, 250, 300, 350, 400], "Mo in a cycle": [3.3, 3.2, 3.6, 12, 14, 16, 18], "Mo from the precursor alone": [0, 0, 0, 0, 0, 0.0088, 0.022], "at_75_°C_where_the_cycles_give_no_growth": {"left_on_each_nm2": {"Si*": 17, "H*": 10, "MoBr4*": 3.4}, "most_limiting_step": "MoBr4* → MoBr4(g), in the dose and purge of SiH4. Its barrier on the bare face is 6.23 eV. Made ten times faster both ways, it raises the growth a few cycles later from 0.012 to 0.14, the most of 9 tried that pile up no residue. Over the last 20 of 200 more cycles the mean growth is 0.14 with that haste, and 0.012 without."}}, "RPBE": {"outcomes": {"50 °C": "self-limited growth, with solid MoSi2 favoured", "75 °C": "self-limited growth, with solid Mo3Si favoured", "100 to 500 °C": "self-limited growth", "525 to 650 °C": "etching"}, "°C": [100, 150, 200, 250, 300, 350, 400], "Mo in a cycle": [12, 13, 16, 18, 19, 19, 18], "Mo from the precursor alone": [0, 0, 0, 0, 0, -0.1, -1.0]}, "rev-vdW-DF2, if every adsorbate crowds every other": {"50 to 650 °C": "no growth of Mo, with solid MoSi2 favoured"}, "rev-vdW-DF2, if a metal atom can join or leave the film with one halogen, as at a kink": {"50 to 75 °C": "no growth of Mo, with solid Si favoured", "100 °C": "self-limited growth, with solid MoSi2 favoured", "125 to 150 °C": "self-limited growth, with solid Mo5Si3 favoured", "175 to 225 °C": "self-limited growth, with solid MoSi2 favoured", "250 °C": "self-limited growth, with solid Mo5Si3 favoured", "275 °C": "self-limited growth, with solid Mo3Si favoured", "300 to 525 °C": "self-limited growth", "550 to 650 °C": "unlimited growth"}}, "one_simulated_cycle": {"about": "Cycle 3 of rev-vdW-DF2's simulation at 350 °C, on each nm². Only the largest amounts are given.", "doses": [{"dose": "MoBr4", "gases_given_off_less_taken_up": {"MoBr4(g)": -16, "SiBr4(g)": 13, "SiBr2(g)": 0.81, "MoBr3(g)": 0.0059}, "left_after_its_purge": {"Br*": 7.2, "SiBr2*": 1.9, "SiBr*": 1.5}}, {"dose": "SiH4", "gases_given_off_less_taken_up": {"H2(g)": 35, "SiH4(g)": -17, "SiBr2(g)": 1.8, "SiBr4(g)": 1.3, "SiH3Br(g)": 0.013}, "left_after_its_purge": {"Si*": 18, "Br*": 3.5}}]}, "simulated_window_up_to_400_°C": {"rev-vdW-DF2": "300 to 400 °C", "r²SCAN+rVV10": "350 to 400 °C", "optB88-vdW": "250 to 400 °C", "RPBE": "100 to 400 °C", "agreement": "All have one, and share 350 to 400 °C.", "rev-vdW-DF2, if every adsorbate crowds every other": "none", "rev-vdW-DF2, if the steps whose tops weren't found have no barrier": "300 to 400 °C", "rev-vdW-DF2, if a metal atom can join or leave the film with one halogen, as at a kink": "300 to 400 °C", "caveat": "Within rev-vdW-DF2's window, a long dose of the precursor by itself favours solid MoBr2. It might go on decomposing on that solid, which the model can't show, so a real window may end far lower.", "solids_within_a_cycle": "At 350 °C rev-vdW-DF2 favours solid Si after SiH4, by 2.70 eV an atom. The model keeps such atoms on top, for another dose to remove, so a real film may be less pure, or that solid.", "self-limited growth, without the window's other conditions": {"rev-vdW-DF2": "100 to 400 °C", "r²SCAN+rVV10": "150 to 400 °C", "optB88-vdW": "100 to 400 °C", "RPBE": "50 to 400 °C"}}}